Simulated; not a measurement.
{"property": "binding of a point defect to a dislocation", "host": "Si", "host_structure": "diamond-cubic", "dislocation": "perfect screw dislocation", "burgers_vector": "1/2⟨110⟩, 3.85 Å long", "line": "⟨110⟩", "form": "glide set, reconstructed with a double period, which in r²SCAN lies 0.08 eV/Å above the lowest form found", "defect": "interstitial C", "series": ["Interstitials at the perfect screw dislocation (glide set) in Si, by defect", "Interstitial C at the dislocations of Si, by dislocation", "Interstitial C at the perfect screw dislocation (glide set) in diamond-cubic elements, by host"], "definition": "The defect's energy in the perfect crystal less that at its best place found at the core, each over the same cell without it, so that a positive value means attraction. The defect is defined by the atoms added and removed, and may take any shape. The main value has the Fermi level at the middle of each method's own gap, and on each side the charge that HSE06 makes stable there, among those found. The cores' own bands keep their filling.", "cell": "A periodic cell of 576 atoms, 15.4 Å long along the line, has two straight dislocations of opposite sign. Each lies 19 Å from the nearest other, and the cell was strained to cancel its mean stress, except along the line. They were begun undissociated, and the cell is too small for widely split partials. One dislocation takes the defect.", "method": "Plane-wave PAW DFT in our DFT code, at 0 K, with no vibrations or spin–orbit coupling. Every run has a cutoff of 330 eV (the middle of its fade, and below the program's default for many elements) and Gaussian smearing of 0.01 eV. r²SCAN relaxed the structures, at its own lattice. The values in HSE06 and a dielectric-dependent r²SCAN hybrid (8.5% exact exchange, which is 1/ε∞ in r²SCAN) are single points on those. Each supercell's energy follows our DFT code's search for lower electronic states, magnetic ones included. The reference is a perfect supercell of 576 atoms with the same length along the line. Forces are under 0.02 eV/Å, at the k-point (¼, ¼, ¼). Charged cells have Kumagai and Oba's correction, with r²SCAN's static permittivity (a mean of 11.7), and the two cells are aligned by the potential at the atoms farthest from the cores. A charge counts only where our own test finds its carriers bound to the defect, and not spread through the cell or along a core. A carrier that only a hybrid's own relaxation would trap is missed.", "search": "At the core the learned potential PET-MAD made 96 relaxations, from unlike hollows and other places and from random leaps. At each charge of the main search another learned potential relaxed 76 starts. In 48 more in all, the interstitial had changed places with a near atom. DFT relaxed 6 structures: the lowest of those, and at other charges its own lowest. The perfect crystal was searched likewise, with 6 in DFT.", "known_errors": "This kind of calculation missed its small check against measurements. In Si, r²SCAN binds neutral O 44% and neutral B 90% more strongly than measured, and neutral Au 53% more weakly, though measurements average over sites. A weaker check of sites, mostly against images of nitride alloys, passed with 9 of 10: in eight cases in GaN, AlN and diamond (four from one experiment) r²SCAN puts the solute on the observed side of the core, as its size alone would, and in GaN it picks the dislocation that gathers more Al, but not the one that gathers more Mg. Binding energies in other hosts, and the charge levels, are unchecked. In 15 repeats, a cell with 1.8 times the atoms changed r²SCAN's binding by 0.025 eV (3%) on average, and by up to 0.08 eV (20%) for a charged dopant in GaAs. In 5, a longer line changed it by 0.016 eV (1%) on average. In 29 random cases, two searches from different seeds, one twice as wide and neither with exchanges of atoms, gave main values within 0.05 eV in 25. For a vacancy and an interstitial in SiC they differed by 0.6 and 0.7 eV (19 and 66%). In 6 cases the energy at some charge differed by over 0.1 eV, so the other charges and the levels are less sure. On 67 bindings in 14 semiconductors, r²SCAN in VASP differed by 0.024 eV (2%) on average, and at most by 0.18 eV (43%), for Cu in InP. That leaves out five in which VASP ended in another spin state, and those in which it gave no value. In 58 tests of r²SCAN, PBEsol and RPBE on small cells, these settings gave forces within 0.5% of those at 600 eV with the default cores.", "charge": {"at_the_core": 0, "in_the_perfect_crystal": 0}, "binding_energy_eV": {"r²SCAN": 2.17, "HSE06": 2.26, "dielectric-dependent r²SCAN hybrid": 2.17}, "agreement": "All find attraction. They span 0.09 eV, or 4% of their mean size.", "by_charge": {"+2": {"r²SCAN at the core": "leaves holes in a band", "r²SCAN in the perfect crystal": "not calculated"}, "+1": {"r²SCAN at the core": "not calculated", "r²SCAN in the perfect crystal": "3 Si at 1.76–1.85 Å, 1.0 μB"}, "0": {"r²SCAN at the core": "4 Si at 1.90–1.97 Å, 0.0 μB", "r²SCAN in the perfect crystal": "3 Si at 1.73–1.81 Å, 0.0 μB", "binding_eV": {"r²SCAN": 2.17, "HSE06": 2.26}}, "−1": {"r²SCAN at the core": "not calculated", "r²SCAN in the perfect crystal": "3 Si at 1.76–1.80 Å, 1.0 μB"}, "−2": {"r²SCAN at the core": "leaves electrons in a band", "r²SCAN in the perfect crystal": "leaves electrons in a band"}}, "charge_levels": {"about": "Transitions between the charges that count, in eV above the perfect crystal's valence edge, so with no shallow, hydrogen-like ones. HSE06 has only the charges that r²SCAN makes stable in or near its gap, at the core or in the crystal. The core's are given only within the window in which the clean core stays neutral, as judged by the clean array's bands and by opening a bond to trap two carriers.", "r²SCAN": {"crystal's_gap": 0.77, "in_the_perfect_crystal": {"+1/0": 0.12, "0/−1": 0.69}, "window": [0.21, 0.57], "at_the_core": "none found", "binding_eV_with_the_Fermi_level_at_the_window's_ends": [2.17, 2.17]}, "HSE06": {"crystal's_gap": 1.15, "in_the_perfect_crystal": {"+1/0": 0.32, "0/−1": 1.02}, "window": [0.22, 0.95], "at_the_core": "none found", "binding_eV_with_the_Fermi_level_at_the_window's_ends": [2.15, 2.26]}}, "by_place": {"about": "r²SCAN's binding at each unlike place that it relaxed, with the charge 0 there and in the perfect crystal.", "columns": ["x from the core's middle (Å)", "y", "the clean site's volume (% over the crystal's)", "nearest atoms", "binding (eV)"], "rows": [[0.8, -0.6, 3.2, "4 Si at 1.90–1.97 Å", 2.17], [-0.2, 3.1, 1.4, "3 Si at 1.74–1.83 Å", 2.16], [2.5, -0.2, 1.8, "3 Si at 1.74–1.83 Å", 2.14], [1.0, 0.1, 3.4, "3 Si at 1.76–1.83 Å", 1.52]]}, "structures_in_r²SCAN": {"about": "Of the main states. Atoms are given in Å from the guest, with z along the line, and at the core y normal to {111}. The crystal's nearest neighbours are 2.36 Å apart. An interstitial's clean site is the six nearest atoms of the clean cell. A Löwdin charge depends on its basis, and suits only a comparison of the two places.", "clean_core": {"period_ang": 7.7, "in_7.70_ang_of_line": {"rings_of_3_4_5_or_7_atoms": {"5": 4, "7": 8}, "atoms_without_their_four_usual_neighbours": {}}, "shortest_and_longest_bonds_ang": {"Si–Si": [2.29, 2.52]}, "least_and_greatest_bond_angle_deg": [92, 126]}, "at_the_core": {"ang_from_the_core's_middle": 1.0, "clean_site's_Voronoi_volume_percent_over_the_crystal's": 3.2, "electron's_potential_energy_at_the_clean_site_over_the_far_atoms'_eV": -0.12, "nearest_atoms": "4 Si at 1.90–1.97 Å", "host_atoms_that_moved_over_0.3_bonds": 1, "Lowdin_charge_e": -0.84, "moment_added_to_the_cell_muB": 0.0, "atoms": ["C 0.00 0.00 0.00", "Si -0.35 1.07 -1.53", "Si -1.41 0.89 0.94", "Si -0.13 -1.92 -0.29", "Si 1.77 0.80 0.34", "Si -1.38 3.09 -0.40", "Si 0.93 -2.87 1.66", "Si 3.09 0.12 -1.57", "Si -0.12 0.01 -3.61", "Si -3.61 0.22 0.41", "Si -2.35 -2.76 -0.91", "Si 0.93 -2.95 -2.16", "Si 1.80 3.20 0.89", "Si 3.05 0.16 2.24", "Si -1.61 1.14 3.36", "Si 2.03 0.96 -3.47", "Si -0.17 -2.16 3.62", "Si -3.56 -2.10 0.93"]}, "in_the_perfect_crystal": {"nearest_atoms": "3 Si at 1.73–1.81 Å", "host_atoms_that_moved_over_0.3_bonds": 0, "Lowdin_charge_e": -1.02, "moment_added_to_the_cell_muB": 0.0, "relaxation_volume_from_the_cell's_pressure_ang3": 7.9, "atoms": ["C 0.00 0.00 0.00", "Si -1.41 1.01 0.01", "Si 1.43 1.12 0.01", "Si -0.58 -1.72 0.00", "Si 0.29 -2.60 -1.97", "Si 2.55 0.59 -1.97", "Si 0.29 -2.59 1.98", "Si 2.54 0.60 1.98", "Si -2.20 1.56 -2.07", "Si -2.20 1.56 2.09", "Si 2.50 -1.76 -1.95", "Si 2.50 -1.76 1.96", "Si 1.24 3.57 0.01", "Si -2.95 -2.36 0.01", "Si -0.89 0.63 -3.81", "Si -0.89 0.63 3.83"]}}, "run_times": ["r²SCAN relaxation of the host alone in the dipole's cell, with a search for lower electronic states, in our DFT code (576 atoms): 301 s on 32 vCPUs (AMD EPYC).", "a search of a defect's sites and shapes, with the learned potential PET-MAD, 2 runs (576 atoms): 301 to 489 s each on 16 vCPUs (AMD EPYC, Intel Xeon).", "r²SCAN relaxation of the defect in the dipole's cell, with a search for lower electronic states, in our DFT code, 6 runs (577 atoms): 592 to 1,120 s each on 32 vCPUs (AMD EPYC, Intel Xeon).", "relaxations with a learned potential, and not DFT, 12 runs (577 atoms): 6 to 22 s each on one shared H100.", "r²SCAN relaxation of the host after the guest has left, in the dipole's cell, with a search for lower electronic states, in our DFT code (576 atoms): 651 s on 32 vCPUs (AMD EPYC).", "HSE06 single point of the defect in the dipole's cell, with a search for lower electronic states, in our DFT code (577 atoms): 47 s on one H100.", "HSE06 single point of the host alone in the dipole's cell, with a search for lower electronic states, in our DFT code (576 atoms): 44 s on one H200.", "r²SCAN relaxation of carriers that the clean core traps, in the dipole's cell, with a search for lower electronic states, in our DFT code, 2 runs (576 atoms): 362 to 719 s each on 32 vCPUs (AMD EPYC).", "dielectric-dependent r²SCAN hybrid single point of the defect in the dipole's cell, with a search for lower electronic states, in our DFT code (577 atoms): 61 s on one H100.", "dielectric-dependent r²SCAN hybrid single point of the host alone in the dipole's cell, with a search for lower electronic states, in our DFT code (576 atoms): 59 s on one H200.", "r²SCAN relaxation of the host alone in the perfect supercell, with a search for lower electronic states, in our DFT code (576 atoms): 321 s on 32 vCPUs (AMD EPYC).", "r²SCAN relaxation of the defect in the perfect supercell, with a search for lower electronic states, in our DFT code, 6 runs (577 atoms): 381 to 2,068 s each on 32 vCPUs (AMD EPYC).", "HSE06 single point of the defect in the perfect supercell, with a search for lower electronic states, in our DFT code (577 atoms): 52 s on one H100.", "HSE06 single point of the host alone in the perfect supercell, with a search for lower electronic states, in our DFT code (576 atoms): 47 s on one H100.", "HSE06 single point of the defect in the perfect supercell, with a search for lower electronic states, in our DFT code, 2 runs (577 atoms): 48 to 49 s each on one H200.", "dielectric-dependent r²SCAN hybrid single point of the defect in the perfect supercell, with a search for lower electronic states, in our DFT code (577 atoms): 63 s on one H200.", "dielectric-dependent r²SCAN hybrid single point of the host alone in the perfect supercell, with a search for lower electronic states, in our DFT code (576 atoms): 56 s on one H200."]}